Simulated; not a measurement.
{"formula": "Cu2ZrTe2Se", "space_group": "C2/m", "property": "effective masses", "method": {"name": "r²SCAN without spin–orbit coupling or phonons, as the bare bands' conductivity masses, averaged over each edge's carriers at 300 K", "program": "The DFT code and BoltzTraP2 26.3.1"}, "notes": ["A carrier's mass is the harmonic mean over directions.", "The distance to the next band is the least at one k-point, among the states within 0.1 eV of the edge.", "Spin–orbit coupling on its heavy atoms can change the masses markedly.", "Coordinates of k are in the reciprocal axes of the conventional cell.", "The remaining notes are on the crystal's structure and ground state.", "r²SCAN puts Cu's and Ag's filled d levels too high, so such a compound's gap is typically 0.6 to 1.1 eV too narrow, and can close."], "caution": "Some of these results are doubtful; see the notes after them.", "structure": {"cell": {"a": 20.004, "b": 4.04, "c": 7.271, "beta": 98.58}, "sites": [["Cu", "4i", 0.0454, 0, 0.1577], ["Cu", "4i", 0.2866, 0, 0.5765], ["Zr", "4i", 0.3583, 0, 0.9504], ["Te", "4i", 0.2496, 0, 0.2191], ["Te", "4i", 0.4184, 0, 0.6298], ["Se", "4i", 0.0812, 0, 0.8535]], "relaxed_in": "r²SCAN", "starting_structure": "a calculated one, made by putting other elements into a structure from the Materials Project or the Crystallography Open Database and relaxing it with the learned potential PET-OMat"}, "values": {"electron_mass_mₑ": 0.83, "electron_masses_by_direction_mₑ": {"along b": 0.4, "at 3° from the normal to the bc plane": 1.2, "at 3° from c": 3.6}, "electron_density_of_states_mass_mₑ": 1.4, "effective_density_of_conduction_states_at_300_K_per_cm3": 4e+19, "conduction_bottom_at": "zone-boundary point k = (0, 0, 0.5)", "distance_to_the_next_conduction_band_eV": 0.44, "hole_mass_mₑ": 0.35, "hole_masses_by_direction_mₑ": {"along b": 0.15, "at 11° from c": 0.86, "at 11° from the normal to the bc plane": 1.5}, "hole_density_of_states_mass_mₑ": 0.55, "effective_density_of_valence_states_at_300_K_per_cm3": 1e+19, "valence_top_at": "Γ", "distance_to_the_next_valence_band_eV": 0.26}, "ground_state": {"method": "r²SCAN", "program": "dft", "energy_above_hull_meV_per_atom": 0, "magnetic_order": "none"}, "notes_on_the_results": {"notes": ["The gap of these bands, 0.31 eV, is well under HSE06's with spin–orbit coupling, 0.59, so a light band's mass is probably too light."], "on_the_method": {"known_error": "These bands' gap is far from HSE06's, which our tests don't cover, and a light band's mass can then be off by a factor of two or more."}}, "run_times": {"this_property": ["r²SCAN single point with band energies, 6 runs (12 atoms, 100 k-points): from 12 s (bands at 58 k-points) to 52 s (bands at 197 k-points) on 16 vCPUs, summing to 2.7 min.", "BoltzTraP2, band interpolation and Boltzmann transport (12 atoms, 5 bands, 540 irreducible k-points): 34 s on 4 vCPUs (AMD EPYC).", "Together these used 45 vCPU-minutes."]}}